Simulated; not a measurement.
{"formula": "Mg4NiZn", "space_group": "I4/mcm", "property": "Bader charges", "method": {"name": "r²SCAN, with Bader's analysis of the density", "program": "our DFT code", "known_error": "In our tests on over 100 crystals, our DFT code's and VASP's mean charges of an element differed by 0.01 e in the median, and by about 0.3 e at most, in perchlorates, where our DFT code's match a calculation with all the electrons."}, "notes": ["A Bader charge is not an oxidation state: in a salt it's usually smaller, and in an alloy it also counts how the atoms share the space.", "Our own script averages the atoms' charges, and gives any maximum of the density on a bond between two like atoms of a non-metal or metalloid to those atoms.", "Electrons between the atoms, as in an electride, count as an atom's unless the density has a maximum there."], "structure": {"cell": {"a": 6.376, "c": 10.865}, "sites": [["Mg", "16l", 0.1727, 0.6727, 0.1371], ["Ni", "4a", 0, 0, 0.25], ["Zn", "4c", 0, 0, 0]], "relaxed_in": "r²SCAN", "starting_structure": "a calculated one from the Alexandria database"}, "values": {"mean_charges_e": {"Mg": 1.3, "Ni": -3.21, "Zn": -2.0}, "mean_basin_volumes_Å3": {"Mg": 9.3, "Ni": 38.4, "Zn": 34.9}}, "ground_state": {"method": "r²SCAN", "program": "our DFT code", "energy_above_hull_meV_per_atom": 69, "magnetic_order": "none"}, "run_times": {"this_property": ["Our DFT code, r²SCAN single point with Bader charges (12 atoms, 432 k-points): 43 s on 4 vCPUs (AMD EPYC)."]}}